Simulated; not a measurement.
{"material": "amorphous SiO₂/largely crystalline HfO₂ with an oxide layer of 50% Ba and 50% Y, at 3.6×10¹⁴ cations/cm²", "family": "thinner and thicker dipole layers between amorphous silica and largely crystalline hafnia", "design": {"dopant": "Y", "codopant": "Ba", "share": 50, "cations": 4}, "added_cations_1e14_per_cm2": {"Ba": 1.81, "Y": 1.81}, "method": "Learned potentials made this structure. NEP89 quenched the two films, and PET-MAD relaxed them, and then, with every mass set to 25 u, melted the middle of the stack at 5000 K, held it at 3200 K for 4.5 ps, cooled it to 1400 K in 9 ps and then to 100 K, and relaxed it. r²SCAN at 500 eV (PAW, Γ point, dipole correction) then relaxed it for up to 12 steps, towards 0.12 eV/Å. Atoms tagged 0 stayed where the potentials put them, and those tagged 2 moved as one body. The undoped stacks' and crystalline oxides' values were calculated beforehand in the DFT code, with the same PAW files. A threshold shift is the vacuum step of a blank, which is the same stack with a layer of HfO₂, less this stack's. The blank's layer has as many cations as this one. What HSE06 adds to the blank is taken from a blank with eight. No cell was tested for whether bonds still join the silica to the hafnia.", "check_against_measurements": "At this dose the method failed its check. With La, Al and Y, mean shifts from the blank were 0.165 V off, where predicting no shift gives 0.166, though the three came out in the measured order. From the stack with no layer, which wasn't the check's zero, they were 0.05 V off. The measured values were interpolated or scaled from other doses, and the other elements and quantities are unchecked at this one. No measured shift was compared for Ba. Measured with Y alone, in other stacks: −0.14 V for 0.1 nm of its oxide, and −0.22 V for 0.7 nm (Zheng et al., IEEE Transactions on Electron Devices, 2022).", "limits": "There is no silicon channel, gate metal or fixed charge, and the layer was put at the interface by hand. The potentials have no explicit long-range electrostatics. PET-MAD's energies favour large dipoles more than r²SCAN's do, so it probably exaggerates differences between layers. The slab's free faces can set its gap. The melt's height is fixed by an assumed volume for each oxide, which the added thickness mostly repeats.", "note": "This is one small glass. Its step scatters from glass to glass by 0.6 to 1.2 V, depending on the layer, so only the mean of many is a prediction. A state's shares are as the DFT code divides it among the atoms, and another division would give other shares.", "zero_of_the_shifts": "The blank only adds HfO₂ to HfO₂, which should shift nothing, yet its vacuum step lies 0.21 ± 0.05 V from that of the stack with no layer, for an unknown cause. So the zero of these shifts is unsure by about that much, and those from the blank were mostly more negative than the measured ones.", "threshold_shift_of_all_cells_V": {"mean": -0.535, "standard_error": 0.074, "cells": 128, "mean_from_the_stack_with_no_layer": -0.322}, "r2SCAN": {"vacuum_step_hafnia_less_silica_eV": -0.409, "slab_gap_eV": 4.04, "highest_filled_state_shares": {"O": 0.96, "Si": 0.0, "Hf": 0.04, "Y": 0.0, "Ba": 0.0}, "lowest_empty_state_shares": {"O": 0.51, "Si": 0.01, "Hf": 0.45, "Y": 0.01, "Ba": 0.02}, "threshold_shift_V": 0.118, "largest_force_left_eV_per_angstrom": 0.095, "dopants": {"Ba": {"effective_coordination_number": 5.41, "oxygen_bond_angstrom": 2.739, "share_of_its_oxygens_on_Si": 0.27, "share_of_its_oxygens_on_Hf": 0.82}, "Y": {"effective_coordination_number": 4.99, "oxygen_bond_angstrom": 2.268, "share_of_its_oxygens_on_Si": 0.18, "share_of_its_oxygens_on_Hf": 0.82}}, "Si_O_Si_bridges": 45, "oxygens_on_one_Si": 6, "O_O_bonds": 0}, "structure_from_the_learned_potentials": {"cell_angstrom": [10.5, 10.5, 28.0], "elements": "O O O O Si O O Si O Si O Si O O O O O Si Si O O Si Si Si O Si O O O Si O O O Si Si O O O Si O Si O O Si O Si O O Si O O O O O Si O O O O O O Si O Si Si O O O Si O O Si O O Hf O O O O O Hf O Hf Hf O O O Hf Hf O Hf Hf O O Hf Hf O O O O O O O O O Hf O O Hf Hf O O O O O O O Hf O O O Hf Hf Hf O Hf Hf O O O Hf O O O Hf O O O Hf O Hf O Hf O Y Ba Y O O Ba O O O", "tags": "111010101100111010101010011111110101000001110000000000011001110011110001112212122212112122222111111122121221212212112121112111222212211221112122111111111", "positions_angstrom": [[2.956, 5.57, 11.659], [7.591, 8.242, 9.843], [10.083, 5.533, 17.381], [5.884, 2.443, 5.646], [0.769, 1.54, 11.82], [0.564, 1.267, 5.56], [8.168, 4.072, 11.982], [8.22, 1.629, 8.446], [8.894, 6.124, 9.577], [4.066, 5.14, 10.558], [4.979, 0.571, 7.411], [3.121, 4.092, 7.828], [5.908, 9.26, 11.77], [0.89, 8.873, 10.202], [1.799, 7.84, 12.524], [8.508, 2.124, 5.406], [8.476, 9.254, 12.231], [9.2, 8.319, 6.023], [1.518, 7.841, 9.11], [8.0, 7.351, 5.417], [5.682, 1.192, 9.796], [5.835, 0.018, 8.664], [7.312, 8.403, 11.473], [1.862, 1.843, 8.923], [3.276, 1.653, 5.777], [4.491, 7.645, 9.232], [8.341, 2.154, 9.959], [3.261, 4.893, 9.196], [0.157, 5.958, 11.842], [1.714, 6.202, 12.545], [9.716, 2.023, 12.097], [0.914, 6.339, 9.32], [7.012, 6.582, 7.694], [10.286, 5.628, 10.226], [3.934, 6.487, 6.315], [2.996, 7.848, 9.768], [9.583, 1.3, 7.642], [5.411, 6.386, 5.621], [4.66, 1.943, 6.595], [0.157, 7.94, 5.374], [6.974, 6.236, 6.092], [0.952, 10.468, 12.15], [3.225, 1.916, 9.825], [9.073, 3.103, 11.051], [1.915, 0.639, 7.831], [9.534, 1.0, 6.039], [1.792, 3.168, 7.96], [2.84, 7.321, 5.456], [8.152, 7.243, 8.654], [7.395, 0.229, 8.258], [2.162, 9.77, 5.57], [4.149, 7.168, 7.757], [7.429, 4.682, 5.774], [3.195, 5.057, 6.54], [1.643, 8.293, 5.953], [4.763, 1.296, 12.069], [5.06, 6.427, 10.197], [9.048, 9.944, 5.772], [7.467, 2.858, 7.688], [10.177, 4.021, 10.246], [4.828, 3.7, 10.935], [4.63, 10.132, 12.324], [4.41, 3.12, 7.685], [1.981, 0.748, 6.186], [4.601, 2.077, 10.616], [0.829, 1.643, 10.15], [5.28, 9.06, 9.079], [1.625, 2.456, 12.822], [7.337, 3.072, 6.08], [9.196, 7.953, 7.626], [1.437, 8.235, 7.55], [1.75, 9.189, 11.587], [2.056, 3.9, 16.819], [7.859, 0.269, 14.843], [2.173, 0.505, 22.198], [0.42, 6.904, 22.623], [6.946, 0.784, 17.986], [2.176, 9.752, 20.614], [7.27, 8.389, 18.937], [5.674, 9.759, 20.611], [9.172, 0.507, 22.196], [5.673, 7.232, 20.812], [0.874, 10.468, 16.114], [5.673, 0.509, 22.195], [7.182, 5.047, 14.625], [7.753, 2.883, 16.367], [5.673, 1.982, 20.805], [8.44, 0.96, 16.571], [7.424, 8.346, 21.094], [7.424, 4.464, 22.568], [5.673, 5.759, 22.199], [0.424, 3.092, 21.096], [3.924, 4.463, 22.571], [5.378, 9.125, 16.559], [4.177, 0.08, 15.832], [2.295, 2.045, 18.049], [2.42, 1.357, 15.953], [8.852, 7.294, 14.584], [4.459, 10.02, 13.917], [7.058, 3.474, 18.879], [0.423, 4.462, 22.568], [9.174, 7.227, 20.802], [0.802, 3.105, 18.928], [7.426, 6.906, 22.622], [0.327, 9.613, 14.442], [7.424, 3.096, 21.094], [2.173, 7.225, 20.808], [5.24, 1.816, 15.81], [3.922, 8.344, 21.098], [8.479, 4.708, 16.187], [7.423, 9.714, 22.569], [0.422, 9.711, 22.565], [4.266, 0.673, 17.94], [2.173, 1.975, 20.807], [3.91, 2.941, 18.914], [4.102, 8.468, 19.006], [3.921, 6.905, 22.626], [6.252, 5.239, 18.698], [9.174, 1.978, 20.807], [7.57, 6.071, 17.476], [2.371, 6.665, 17.838], [1.271, 5.031, 18.243], [3.922, 3.095, 21.096], [8.447, 5.727, 13.289], [5.214, 4.534, 17.291], [2.218, 8.75, 18.407], [2.173, 5.755, 22.2], [5.672, 4.51, 20.613], [3.922, 1.655, 22.622], [3.924, 9.713, 22.572], [5.587, 2.402, 17.705], [7.422, 1.656, 22.62], [9.171, 9.755, 20.611], [2.544, 9.145, 16.401], [5.747, 9.631, 18.445], [9.174, 4.504, 20.61], [0.423, 1.653, 22.626], [0.423, 8.12, 18.983], [8.982, 9.201, 14.14], [10.279, 1.702, 16.053], [9.173, 5.758, 22.194], [1.408, 0.2, 18.148], [0.424, 8.341, 21.094], [2.175, 4.504, 20.615], [1.136, 3.402, 14.739], [3.773, 6.583, 15.792], [9.088, 7.728, 17.945], [9.466, 9.648, 16.795], [3.304, 9.701, 11.509], [6.698, 2.478, 13.736], [7.333, 6.937, 12.157], [1.864, 5.53, 13.994], [9.726, 4.493, 14.617]]}, "structure_after_r2SCAN": {"cell_angstrom": [10.5, 10.5, 28.0], "elements": "O O O O Si O O Si O Si O Si O O O O O Si Si O O Si Si Si O Si O O O Si O O O Si Si O O O Si O Si O O Si O Si O O Si O O O O O Si O O O O O O Si O Si Si O O O Si O O Si O O Hf O O O O O Hf O Hf Hf O O O Hf Hf O Hf Hf O O Hf Hf O O O O O O O O O Hf O O Hf Hf O O O O O O O Hf O O O Hf Hf Hf O Hf Hf O O O Hf O O O Hf O O O Hf O Hf O Hf O Y Ba Y O O Ba O O O", "tags": "111010101100111010101010011111110101000001110000000000011001110011110001112212122212112122222111111122121221212212112121112111222212211221112122111111111", "positions_angstrom": [[2.992, 5.586, 11.64], [7.569, 8.258, 9.792], [9.983, 5.542, 17.15], [5.884, 2.443, 5.646], [0.805, 1.571, 11.751], [0.564, 1.267, 5.56], [8.18, 4.131, 11.844], [8.22, 1.629, 8.446], [8.894, 6.132, 9.572], [4.086, 5.15, 10.536], [4.979, 0.571, 7.411], [3.121, 4.092, 7.828], [5.876, 9.298, 11.654], [0.846, 8.84, 10.162], [1.849, 7.866, 12.448], [8.508, 2.124, 5.406], [8.439, 9.253, 12.166], [9.2, 8.319, 6.023], [1.506, 7.816, 9.091], [8.0, 7.351, 5.417], [5.678, 1.213, 9.775], [5.835, 0.018, 8.664], [7.274, 8.429, 11.414], [1.862, 1.843, 8.923], [3.276, 1.653, 5.777], [4.48, 7.649, 9.227], [8.361, 2.129, 9.96], [3.266, 4.893, 9.19], [0.191, 5.984, 11.742], [1.716, 6.233, 12.464], [9.779, 2.109, 12.081], [0.916, 6.306, 9.22], [7.012, 6.582, 7.694], [10.304, 5.619, 10.158], [3.934, 6.487, 6.315], [2.976, 7.803, 9.753], [9.583, 1.3, 7.642], [5.411, 6.386, 5.621], [4.66, 1.943, 6.595], [0.157, 7.94, 5.374], [6.974, 6.236, 6.092], [0.992, 10.506, 12.082], [3.212, 1.939, 9.817], [9.109, 3.129, 10.993], [1.915, 0.639, 7.831], [9.534, 1.0, 6.039], [1.792, 3.168, 7.96], [2.84, 7.321, 5.456], [8.152, 7.243, 8.654], [7.395, 0.229, 8.258], [2.162, 9.77, 5.57], [4.149, 7.168, 7.757], [7.429, 4.682, 5.774], [3.195, 5.057, 6.54], [1.643, 8.293, 5.953], [4.712, 1.289, 12.023], [5.074, 6.434, 10.174], [9.048, 9.944, 5.772], [7.467, 2.858, 7.688], [10.206, 4.014, 10.15], [4.848, 3.707, 10.909], [4.568, 10.121, 12.178], [4.41, 3.12, 7.685], [1.981, 0.748, 6.186], [4.59, 2.093, 10.591], [0.791, 1.632, 10.092], [5.255, 9.066, 9.052], [1.731, 2.5, 12.658], [7.337, 3.072, 6.08], [9.196, 7.953, 7.626], [1.437, 8.235, 7.55], [1.74, 9.208, 11.508], [1.946, 3.893, 16.571], [7.693, 0.32, 14.644], [2.028, 0.518, 21.828], [0.276, 6.916, 22.252], [6.795, 0.825, 17.703], [2.032, 9.764, 20.244], [7.128, 8.39, 18.569], [5.529, 9.772, 20.24], [9.027, 0.519, 21.826], [5.529, 7.245, 20.441], [0.758, 10.497, 15.808], [5.528, 0.522, 21.825], [7.093, 5.046, 14.446], [7.585, 2.871, 16.086], [5.528, 1.995, 20.435], [8.323, 0.997, 16.345], [7.28, 8.358, 20.724], [7.279, 4.476, 22.197], [5.528, 5.771, 21.829], [0.28, 3.104, 20.726], [3.78, 4.475, 22.201], [5.256, 9.145, 16.233], [4.025, 0.12, 15.571], [2.125, 2.066, 17.77], [2.274, 1.386, 15.642], [8.759, 7.264, 14.561], [4.288, 9.881, 13.724], [6.931, 3.536, 18.517], [0.279, 4.474, 22.197], [9.029, 7.24, 20.431], [0.626, 3.119, 18.596], [7.282, 6.918, 22.251], [0.202, 9.531, 14.199], [7.279, 3.108, 20.723], [2.029, 7.237, 20.438], [5.063, 1.864, 15.497], [3.777, 8.356, 20.728], [8.401, 4.674, 16.013], [7.279, 9.726, 22.199], [0.277, 9.724, 22.195], [4.14, 0.693, 17.634], [2.029, 1.987, 20.436], [3.757, 2.967, 18.575], [3.97, 8.48, 18.647], [3.776, 6.917, 22.256], [6.098, 5.301, 18.38], [9.03, 1.99, 20.437], [7.443, 6.074, 17.166], [2.267, 6.689, 17.484], [1.201, 5.073, 17.971], [3.778, 3.108, 20.726], [8.38, 5.756, 13.194], [5.061, 4.592, 16.981], [2.08, 8.753, 18.078], [2.028, 5.768, 21.83], [5.528, 4.523, 20.242], [3.778, 1.667, 22.252], [3.78, 9.725, 22.201], [5.445, 2.453, 17.384], [7.278, 1.669, 22.25], [9.026, 9.768, 20.241], [2.419, 9.181, 16.087], [5.622, 9.652, 18.112], [9.03, 4.517, 20.24], [0.278, 1.665, 22.255], [0.283, 8.117, 18.615], [8.842, 9.183, 14.114], [10.157, 1.737, 15.782], [9.028, 5.77, 21.824], [1.252, 0.203, 17.822], [0.28, 8.353, 20.723], [2.031, 4.516, 20.245], [1.076, 3.428, 14.548], [3.781, 6.737, 15.475], [8.956, 7.699, 17.584], [9.312, 9.649, 16.434], [3.277, 9.741, 11.287], [6.658, 2.517, 13.534], [7.228, 6.97, 12.095], [1.809, 5.561, 13.907], [9.64, 4.512, 14.432]]}, "run_times": ["melt and quench of 2 cells with the learned potential PET-MAD, 64 runs (153 atoms): 1,870 to 5,090 s each on 4 vCPUs (AMD EPYC, Intel Xeon).", "r²SCAN relaxation, 128 runs (153 atoms): 103 to 1,250 s each on 16 vCPUs (AMD EPYC, Intel Xeon).", "HSE06 single point, 4 runs (153 atoms): 381 to 768 s each on 16 vCPUs (AMD EPYC, Intel Xeon)."]}